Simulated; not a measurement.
{"formula": "CaIn2Ge2", "space_group": "P-3m1", "property": "plasma frequency and Fermi velocity", "method": {"name": "r²SCAN", "program": "The DFT code and BoltzTraP2 26.3.1", "known_error": "In our tests on 28 metals, its plasma frequencies missed the measured ones by 13% in the median and were mostly too high, most of all in the magnets Fe and FeSn, at 1.7 and 2.6 times the measured."}, "notes": ["BoltzTraP2 interpolated the bands from 523 irreducible k-points. The sums over the Fermi surface are at 300 K, without spin–orbit coupling. The plasma frequency is Drude's, unscreened. All electrons are taken to have one mean free path λ, which isn't calculated. Correlations that make electrons heavier are left out."], "values": {"plasma_frequency_eV": 1.66, "rms_fermi_velocity_1e5_m_per_s": 5.2, "resistivity_times_mean_free_path_1e-16_ohm_m2": 103, "lowest_plasma_frequency_eV": 1.25, "highest_plasma_frequency_eV": 1.83, "resistivity_times_mean_free_path_along_best_axis_1e-16_ohm_m2": 91.9, "resistivity_times_mean_free_path_along_worst_axis_1e-16_ohm_m2": 137}, "structure": {"cell": {"a": 4.441, "c": 7.338}, "sites": [["Ca", "1a", 0, 0, 0], ["In", "2d", "1/3", "2/3", 0.3598], ["Ge", "2d", "1/3", "2/3", 0.7607]], "relaxed_in": "r²SCAN", "starting_structure": "a calculated one from the Alexandria database"}, "ground_state": {"method": "r²SCAN", "program": "dft", "energy_above_hull_meV_per_atom": 0, "magnetic_order": "none"}, "notes_on_the_results": {"notes": ["The plasma frequency is 1.83 eV in the ab plane and 1.25 along c, with a root mean square of 1.66. On their own k-mesh, these sums have 0.098 states per eV and atom at the Fermi level.", "The resistivity times λ is 91.9 × 10⁻¹⁶ Ω m² in the ab plane and 137 along c, with a harmonic mean of 103."]}, "run_times": {"this_property": ["r²SCAN single point with band energies, 4 runs (5 atoms, 450 k-points): from 14 s (bands at 82 k-points) to 27 s (bands at 320 k-points) on 4 vCPUs (AMD EPYC), summing to 85 s.", "r²SCAN single point with band energies (5 atoms, 450 k-points, bands at 523 k-points): 8 s on 16 vCPUs (AMD EPYC).", "BoltzTraP2, band interpolation and Boltzmann transport, 3 runs (5 atoms): from 7 s (3 bands, 82 irreducible k-points) to 9 s (4 bands, 211 irreducible k-points) on 4 vCPUs (AMD EPYC), summing to 24 s.", "Together these used 9.4 vCPU-minutes."]}}